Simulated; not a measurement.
{"formula": "BaCdNiF6", "space_group": "P-31c", "property": "magnetic ground state among collinear orders", "method": {"name": "r²SCAN+U (U = 2.4 eV on Ni)", "program": "dft", "known_error": "On oxides and halides with a U in our tests, it told rightly whether a magnet has a net moment or is an antiferromagnet in 158 of 184, missed measured ordered moments by 0.3 μB on average, and gave an order to 10 of 11 that really have none. Its competing phases and elements may have used any of our builds. Put on one zero, their energies agreed within 0.13 meV per atom in nine of ten, but about one magnetic run in fifty ended in another state."}, "notes": ["The moments are spins alone, and a site's is that within a sphere whose radius is about 0.4 of its atom's shortest bond.", "In our tests on five chlorides and bromides, the gap in r²SCAN with a U was up to 1.5 eV too narrow. We have tested no fluoride, whose gap may be several eV too narrow."], "caution": "Some of these results are doubtful; see the notes after them.", "structure": {"cell": {"a": 5.6, "c": 11.032}, "sites": [["Ba", "2b", 0, 0, 0], ["Cd", "2c", "1/3", "2/3", 0.25], ["Ni", "2d", "2/3", "1/3", 0.25], ["F", "12i", 0.0285, 0.3815, 0.6456]], "relaxed_in": "r²SCAN+U (U = 2.4 eV on Ni)", "starting_structure": "a calculated one from the Alexandria database"}, "values": {"magnetic_order": "ferromagnetic", "kind_of_order_is_decided_in_this_method": false, "net_moment_μB_per_formula_unit": 2.0, "magnetisation_T": 0.16, "site_moments_μB": {"Ni": 1.75}, "list_of_orders": [{"order": "spins opposed in 2/3 of the Ni–Ni pairs at 5.60 Å and 1/3 at 6.39 Å", "energy_meV_per_magnetic_atom": -0.1}, {"order": "spins opposed in none of the Ni–Ni pairs at 5.60 Å and all at 6.39 Å", "energy_meV_per_magnetic_atom": -0.1}, {"order": "spins opposed in 2/3 of the Ni–Ni pairs at 5.60 Å and half at 6.39 Å", "energy_meV_per_magnetic_atom": -0.1}, {"order": "spins opposed in none of the Ni–Ni pairs at 5.60 Å and half at 6.39 Å", "energy_meV_per_magnetic_atom": 0.0}, {"order": "parallel spins", "energy_meV_per_magnetic_atom": 0}]}, "ground_state": {"method": "r²SCAN+U", "program": "dft", "energy_above_hull_meV_per_atom": 51}, "notes_on_the_results": {"notes": ["By their coarse meshes of k-points, the list's energies can be several meV off.", "The lowest orders that were compared lie within 1 meV per magnetic atom of each other, so in this method the crystal would order only below about 10 K, if at all, unless other pairs of spins couple more strongly.", "The magnetic order is undecided, since the lowest states are too close to rank with confidence. One of them has opposed spins and no net moment, and the values are for another.", "No state is clearly lower than this one, of those found from seven collinear starts. The list's distances and energies, per Ni, are from rougher runs with fewer k-points, on the structure relaxed from parallel spins. With the two compared states relaxed and with the full k-points, the lowest of them lies 0.1 meV per Ni below this state, which is too little to count. The list leaves out further states, from 0.0 up."]}}